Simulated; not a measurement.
{"formula": "Li2Ba3V2O7Cl4", "space_group": "C2/m", "property": "elastic stiffness", "method": {"name": "r²SCAN, from the stresses under strains of about 1% with the atoms relaxed, at 0 K", "program": "dft", "known_error": "In our tests of r²SCAN on semiconductors and insulators without moments, the bulk modulus was typically 6% from the measured one (167 crystals), and the shear modulus 4%, mostly too high (57)."}, "notes": ["The constants are the independent ones, in Voigt's notation, with x along a and y in the plane of a and b.", "The first three moduli are a polycrystal's, as Hill's means of Reuss's and Voigt's bounds, and they give the sound speeds and the Debye temperature. The hydrostatic bulk modulus is a single crystal's, in the limit of zero pressure. The minimum conductivity is Cahill's estimate of what vibrations alone would carry in the same solid fully disordered, at high temperature, and isn't the crystal's.", "An elastically stable crystal can still have unstable vibrations.", "The remaining notes are on the crystal's structure and ground state.", "In a chromate or an alkali metal's vanadate, the gap in r²SCAN can be too wide, as four were by 15 to 23% in our tests."], "structure": {"cell": {"a": 16.102, "b": 5.779, "c": 14.409, "beta": 90.33}, "sites": [["Li", "4e", 0.25, 0.25, 0], ["Li", "4i", 0.1973, 0, 0.3835], ["Ba", "2a", 0, 0, 0], ["Ba", "2c", 0, 0, 0.5], ["Ba", "4i", 0.3646, 0, 0.7727], ["Ba", "4i", 0.365, 0, 0.2204], ["V", "4i", 0.0032, 0, 0.2484], ["V", "4i", 0.1893, 0, 0.6268], ["O", "4i", 0.0882, 0, 0.6794], ["O", "4i", 0.0872, 0, 0.318], ["O", "4i", 0.1701, 0, 0.5128], ["O", "8j", 0.0022, 0.2327, 0.178], ["O", "8j", 0.242, 0.2352, 0.6647], ["Cl", "4i", 0.185, 0, 0.8794], ["Cl", "4i", 0.1878, 0, 0.1211], ["Cl", "4i", 0.3837, 0, 0.9985], ["Cl", "4i", 0.4957, 0, 0.3847]], "relaxed_in": "r²SCAN", "starting_structure": "a measured one from the Crystallography Open Database"}, "values": {"bulk_modulus_GPa": 50.3, "shear_modulus_GPa": 22.7, "young_modulus_GPa": 59.2, "poisson_ratio": 0.3, "elastically_stable": true, "elastic_constants_GPa": {"C11": 95.2, "C12": 33.6, "C13": 36.3, "C22": 76.6, "C23": 26.4, "C33": 92.6, "C44": 11.7, "C55": 25.8, "C66": 26.8, "C15": 2.8, "C25": 0.4, "C35": 1.8, "C46": -1.1}, "density_g_per_cm3": 3.87, "hydrostatic_bulk_modulus_GPa": 49.8, "bulk_modulus_bounds_GPa": [49.8, 50.8], "shear_modulus_bounds_GPa": [21.3, 24.1], "universal_anisotropy_index": 0.67, "bulk_over_shear_modulus": 2.22, "young_moduli_along_x_y_z_GPa": [73.0, 62.4, 75.9], "linear_compressibilities_along_x_y_z_per_TPa": [5.06, 8.65, 6.37], "longitudinal_sound_speed_km_per_s": 4.56, "transverse_sound_speed_km_per_s": 2.42, "mean_sound_speed_km_per_s": 2.71, "debye_temperature_K": 304, "minimum_lattice_thermal_conductivity_W_per_m_K": 0.74}, "ground_state": {"method": "r²SCAN", "program": "dft", "energy_above_hull_meV_per_atom": 0, "magnetic_order": "none"}, "run_times": {"this_property": ["r²SCAN relaxation in a fixed cell for the elastic constants, 9 runs (36 atoms, 30 k-points): from 17 s (4 steps) to 98 s (7 steps) on 16 vCPUs (AMD EPYC), summing to 6.5 min."]}}